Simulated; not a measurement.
{"formula": "LiPaSnS4", "space_group": "Imma", "property": "Bader charges", "method": {"name": "r²SCAN+rVV10, with Bader's analysis of the density", "program": "our DFT code", "known_error": "In our tests on over 100 crystals, our DFT code's and VASP's mean charges of an element differed by 0.01 e in the median, and by about 0.3 e at most, in perchlorates, where our DFT code's match a calculation with all the electrons."}, "notes": ["A Bader charge is not an oxidation state: in a salt it's usually smaller, and in an alloy it also counts how the atoms share the space.", "Our own script averages the atoms' charges, and gives any maximum of the density on a bond between two like atoms of a non-metal or metalloid to those atoms.", "The values leave out spin–orbit coupling.", "The remaining notes are on the crystal's structure and ground state.", "Few compounds of Pa have been made, so a missing competing phase is likelier than usual.", "With spin–orbit coupling a gap in r²SCAN+rVV10 is usually too narrow, so it needn't be nearer the real one than the gap without."], "caution": "The crystal's structure or ground state is in some doubt; see the notes after the results.", "values": {"mean_charges_e": {"Li": 0.91, "Pa": 2.32, "Sn": 1.13, "S": -1.09}, "mean_basin_volumes_Å3": {"Li": 4.4, "Pa": 19.0, "Sn": 21.4, "S": 33.7}}, "structure": {"cell": {"a": 7.733, "b": 8.077, "c": 11.587}, "sites": [["Li", "4e", 0, 0.25, 0.6416], ["Pa", "4a", 0, 0, 0], ["Sn", "4c", 0.25, 0.25, 0.25], ["S", "8h", 0, 0.0027, 0.7775], ["S", "8i", 0.232, 0.25, 0.0049]], "relaxed_in": "r²SCAN+rVV10", "starting_structure": "a calculated one from the Alexandria database"}, "ground_state": {"method": "r²SCAN+rVV10", "program": "our DFT code", "energy_above_hull_meV_per_atom": 67, "magnetic_order": "none"}, "notes_on_the_results": {"notes": ["The remaining notes are on the crystal's structure and ground state.", "At its size, the gap in r²SCAN+rVV10 is typically 20 to 40% too narrow, by our tests, and can be under half the real one."]}, "run_times": {"this_property": ["Our DFT code, r²SCAN+rVV10 single point with Bader charges (14 atoms, 5×5×5 k-mesh): 2.2 min on 4 vCPUs (Intel Xeon)."]}}